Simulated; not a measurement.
{"stack_from_the_bottom_up": "Rh(111) | 11 atomic planes of Ta-terminated rock-salt TaN(111) | Rh(111)", "subject": "The electrical resistance and the adhesion of a thin crystalline layer between two conductors, as at the floor of a via in a chip's wiring.", "series": ["Conductors on both sides of 11 atomic planes of Ta-terminated rock-salt TaN(111) (what changes is the conductor, and with it the match of the lattices)", "Films of Ta-terminated rock-salt TaN(111) between two crystals of Rh(111) (what changes is the film's thickness)"], "method": {"structure": "Plane-wave PAW r²SCAN in our DFT code, at 0 K, with a smooth cutoff centred on 510 eV and no spin–orbit coupling. The slab has 73 atoms and 25 Å², with vacuum beyond it and a dipole correction. Its crystals share one plane lattice, at which each bulk was relaxed along the normal. Each lead's outer planes keep that bulk's spacing, and the upper ones move as one block. The rest was relaxed with 28 k-points in the plane and 0.2 eV of Gaussian smearing, without spin.", "search": "The learned potentials PET-MAD-XS and PET-MAD proposed forms, in 900 relaxations and short anneals. Those varied each crystal's translation and twin, and the number of each lead's atoms at its face (by whole formula units), which come from or go to its bulk. The first, independent searches ended 0.00 and 0.01 J/m² over PET-MAD's lowest, and others went on from their forms, so a lower one may well exist. r²SCAN relaxed 4 forms, and the lowest that kept both leads' crystals whole is given, whose start PET-MAD had put 0.01 J/m² over its own. The faces, their terminations and orientation, and the repeat were chosen, and not searched. The interfaces were kept sharp, so mixing and reaction weren't tried. A separate search, which let N move, follows the structure.", "resistance": "Landauer transmission at zero bias between two semi-infinite perfect crystals, from plane-wave PAW DFT in our DFT code, in r²SCAN, PBEsol and LAK (the meta-GGA of Lebeda, Aschebrock and Kümmel), all on one structure. The junction's potential comes from a slab of 113 atoms, with about 15 Å or more of each crystal, k-points that span 38 Å or more, a Gaussian smearing of 0.1 eV and no search for lower electronic states. Each crystal's potential comes from a bulk run of its own. The plane waves fade out smoothly around 510 eV in r²SCAN, 480 eV in PBEsol and 570 eV in LAK. The conductance per area, G, is averaged over the electrons' energies at 300 K, with the atoms at rest, and is summed over 202 inequivalent k-points in r²SCAN, on a fixed mesh of 20×20. With G₁ and G₂ the perfect crystals' ballistic conductances, the specific resistance is 1/G − (1/G₁ + 1/G₂)/2, a formula that takes the arriving electrons' directions to be randomised. 1 fΩ m² is 10⁻¹⁵ Ω m².", "adhesion": "The work of adhesion parts two materials. A bare lead is left with a perfect, pure face, for which any atoms come from or go to its bulk, and a film stays on its other side. The stack has the same layers from both ends, so only its upper side was parted. Each half keeps the stack's plane lattice, and was shaken and relaxed by r²SCAN, with no search for reconstructions. The energies are single points with 66 k-points and 0.15 eV of smearing, extrapolated to none, each with a search for lower electronic states, which tries other magnetic orders in r²SCAN only. PBEsol and RPBE use r²SCAN's structures, scaled evenly to their own mean volume of the two leads."}, "checks_and_errors": {"resistance": "This method missed its lab check. On sharp joins of 27 pairs of elemental metals, the main method differed from the resistances measured in cold, mostly sputtered multilayers by a factor of 1.8 on average, with 16 too high, and several off by over threefold. A magnet counted by a quarter of the sum of its two spins' resistances. Without the 4 pairs that mix most in those samples the mean factor was 1.6. Where two pairs' measurements differ by over 75%, it ordered them rightly 83% of the time. Through a layer of h-BN it was many orders of magnitude under the one measurement, whose transferred sheet may not have been in clean contact. We found no usable measurement for a conducting liner, a residue or a compound's join. As a second code, SIESTA with TBtrans repeated 88 of our smaller junctions in PBEsol, on the same structures and by the same formula. Of those, 53 had a liner or residue, and 81 were drawn at random. It gave no result on 2 more. It hadn't finished 2 more. Our DFT code's whole resistance differed from SIESTA's by a median 1.9%, and by at most 17%.", "adhesion": "Works of adhesion missed our lab check, on 12 similar pairs, nearly all with Cu. Clean cells at 0 K differed from the measurements, most of which were made hot, by 99% of their size on average (10 too high).", "our_tests_of_these_stacks": "In 12 stacks, longer leads with refined k-points moved the resistance by under 4%, but by 9% through graphene. In eight, denser k-points moved the work by under 1%. Relaxing 4 Å more of each lead moved the work by up to 3%, and the resistance by up to 4% in six joins and by 5, 9 and 21% through three crystalline films. In 11 such stacks drawn at random, a search of twice the effort from another seed found a form over 0.01 J/m² lower once, by 0.08 J/m². The match matters more: Mo(001) | TiN(001) | Mo(001) had about three times the resistance and twice the adhesion with Mo[100] along TiN[110], atom for atom, as with their cube axes aligned, at 8:9 cells.", "limits": "The film has no vacancies or grain boundaries, and its atoms are at rest, so it lacks a real film's own resistivity, and its resistance needn't rise with its thickness. A real liner is often amorphous, off its formula or oxidised. A small repeat has no widely spaced misfit dislocations, and fixes the crystals' orientation and strain. The given work keeps TaN's Ta face ideal, both in the stack and bare, though the bare face is only a local minimum. "}, "layers_in_r²SCAN": {"lower Rh": {"crystal": "fcc", "surface_cells": 4, "principal_strains_in_the_plane_percent": [0.1, 0.1], "strain_along_the_normal_percent": 0.0}, "TaN": {"crystal": "rock salt", "surface_cells": 3, "principal_strains_in_the_plane_percent": [-0.1, -0.1], "height_from_its_lowest_atom_to_its_highest_A": 12.79, "mean_and_largest_distance_of_an_atom_from_its_crystal's_site_A": [0.17, 0.27], "least_angle_between_its_closest_rows_of_metal_atoms_and_those_of_the_crystal_below_deg": 30}, "upper Rh": {"crystal": "fcc", "surface_cells": 4, "principal_strains_in_the_plane_percent": [0.1, 0.1], "strain_along_the_normal_percent": 0.0, "least_angle_between_its_closest_rows_of_metal_atoms_and_those_of_the_crystal_below_deg": 30, "orientation": "the lower lead's, turned by 180° about the normal"}, "atoms_added_to_the_lower_and_the_upper_lead's_perfect_face": [0, 0]}, "resistance": {"by_method": {"r²SCAN": {"specific_resistance_fOhm_m2": 1.78, "conductance_per_fOhm_m2": 0.4474, "perfect_crystal's_ballistic_conductance_per_fOhm_m2": 2.21, "percent_of_channels_reflected": 79.8, "change_in_the_resistance_on_every_other_k_point_percent": -0.7}, "PBEsol": {"specific_resistance_fOhm_m2": 1.67, "conductance_per_fOhm_m2": 0.4715, "perfect_crystal's_ballistic_conductance_per_fOhm_m2": 2.21, "percent_of_channels_reflected": 78.6, "change_in_the_resistance_on_every_other_k_point_percent": -0.6}, "LAK": {"specific_resistance_fOhm_m2": 1.85, "conductance_per_fOhm_m2": 0.4343, "perfect_crystal's_ballistic_conductance_per_fOhm_m2": 2.23, "percent_of_channels_reflected": 80.5, "change_in_the_resistance_on_every_other_k_point_percent": -0.3}}, "range_across_methods_as_percent_of_their_mean": 10.5, "what_it_adds_to_a_via_of_10_by_10_nm_in_r²SCAN_ohm": 17.8}, "adhesion": {"TaN | upper Rh": {"work_of_adhesion_J_m2": {"r²SCAN": 5.95, "PBEsol": 6.17, "RPBE": 5.13}, "work_functions_of_the_parted_faces_in_r²SCAN_eV": {"lower half": 4.97, "upper half": 5.14}}}, "with_copper_for_comparison": {"Cu(111) | 11 atomic planes of Ta-terminated rock-salt TaN(111) | Cu(111)": {"specific_resistance_fOhm_m2": {"r²SCAN": 3.07, "PBEsol": 2.88, "LAK": 3.14}, "work_of_adhesion_J_m2": {"r²SCAN": 4.03, "PBEsol": 4.28, "RPBE": 3.31}, "notes": ["These values are for the TaN's ideal Ta face. The lowest form that we found with N moved out from beneath such a face (3 N at the lower face and 3 N at the upper face, where each plane has 9 sites) is 0.44 J/m² lower in r²SCAN (6% of the two interfaces' summed works). Single points by PBEsol put it 0.01 higher. Its resistance in fΩ m² is 3.6 in r²SCAN, 3.09 in PBEsol and 3.86 in LAK. Parting that form where it has such N takes 2.41 J/m² in r²SCAN, counted to bare TaN that keeps the moved N, and not to the ideal bare face, which mostly lies higher."]}}, "bonds_and_charges_in_r²SCAN": {"lower Rh | TaN": {"spacing_of_the_two_first_layers_A": 2.16, "their_ranges_of_heights_A": [0.1, 0.02], "pairs_of_the_two_materials": {"Rh-N": {"shortest_A": 3.53}, "Rh-Ta": {"shortest_A": 2.42, "within_3.44_A": {"per_nm2": 47.9, "mean_A": 2.87}}}, "atoms_at_the_interface": {"lower Rh": {"Rh": {"atoms": 4, "mean_bader_charge_e": -0.41, "mean_hirshfeld_moment_muB": -0.01}}, "TaN": {"Ta": {"atoms": 3, "mean_bader_charge_e": 1.5, "mean_hirshfeld_moment_muB": 0.01}}}}, "TaN | upper Rh": {"spacing_of_the_two_first_layers_A": 2.16, "their_ranges_of_heights_A": [0.01, 0.09], "pairs_of_the_two_materials": {"N-Rh": {"shortest_A": 3.52}, "Ta-Rh": {"shortest_A": 2.41, "within_3.44_A": {"per_nm2": 47.9, "mean_A": 2.87}}}, "atoms_at_the_interface": {"TaN": {"Ta": {"atoms": 3, "mean_bader_charge_e": 1.5, "mean_hirshfeld_moment_muB": 0.01}}, "upper Rh": {"Rh": {"atoms": 4, "mean_bader_charge_e": -0.41, "mean_hirshfeld_moment_muB": -0.01}}}}, "the leads' deeper relaxed planes": {"lower Rh": {"Rh": {"atoms": 8, "mean_bader_charge_e": -0.01, "mean_hirshfeld_moment_muB": -0.08}}, "upper Rh": {"Rh": {"atoms": 8, "mean_bader_charge_e": -0.01, "mean_hirshfeld_moment_muB": -0.08}}}, "net_bader_charge_e_per_nm2": {"lower Rh": -6.9, "TaN": 13.8, "upper Rh": -6.9}}, "notes": ["These values are for the TaN's ideal Ta face. The lowest form that we found with N moved out from beneath such a face (1 N at the lower face, where each plane has 3 sites) is 0.59 J/m² higher in r²SCAN (10% of that interface's work). So small a repeat can't show whether a smaller share would gain.", "r²SCAN found moments of up to 0.4 μB in the stack, 0.4 μB in the lower half and 0.4 μB in the upper half, counting the slab's far faces. The other methods' single points lost them, so those moments may be an artefact of r²SCAN."], "structure": {"about": "The relaxed slab. Its first 8 atoms and its next 8 are perfect crystal, which the lower and the upper lead continue.", "cell_A": [[5.3783, 0.0, 0.0], [-2.6892, 4.6578, 0.0], [0.0, 0.0, 48.0]], "atoms_A": [["Rh", 0.0, 3.105, 8.694], ["Rh", 1.345, 0.776, 8.694], ["Rh", 2.689, 3.105, 8.694], ["Rh", 4.034, 0.776, 8.694], ["Rh", -1.345, 3.881, 6.5], ["Rh", 0.0, 1.553, 6.5], ["Rh", 1.345, 3.881, 6.5], ["Rh", 2.689, 1.553, 6.5], ["Rh", -1.627, 4.466, 39.056], ["Rh", -0.282, 2.137, 39.056], ["Rh", 1.063, 4.466, 39.056], ["Rh", 2.407, 2.137, 39.056], ["Rh", -0.282, 0.584, 41.25], ["Rh", -1.627, 2.913, 41.25], ["Rh", 2.407, 0.584, 41.25], ["Rh", 1.063, 2.913, 41.25], ["Rh", 4.031, 0.78, 15.391], ["Rh", 2.743, 3.035, 15.31], ["Rh", 1.258, 0.773, 15.286], ["Rh", 0.036, 3.185, 15.306], ["Rh", 2.672, 1.524, 13.048], ["Rh", 1.383, 3.885, 13.05], ["Rh", -0.02, 1.587, 13.05], ["Rh", -1.342, 3.883, 13.065], ["Rh", 1.347, 2.33, 10.855], ["Rh", 0.006, 4.652, 10.856], ["Rh", -1.35, 2.331, 10.856], ["Rh", 0.006, 0.008, 10.857], ["Ta", 2.279, 0.787, 17.478], ["Ta", 2.165, 3.905, 17.488], ["Ta", -0.501, 2.284, 17.497], ["N", -1.383, 3.911, 18.58], ["N", 1.298, 2.298, 18.79], ["N", 4.063, 0.736, 18.924], ["Ta", 0.524, 0.629, 20.122], ["Ta", 0.275, 3.86, 20.042], ["Ta", 3.164, 2.41, 19.961], ["N", 2.078, 3.744, 21.285], ["N", -0.432, 2.272, 21.287], ["N", 2.42, 0.85, 21.367], ["Ta", 4.273, 0.742, 22.618], ["Ta", -1.395, 3.923, 22.477], ["Ta", 1.314, 2.188, 22.696], ["N", 0.429, 3.9, 23.681], ["N", 3.222, 2.227, 23.876], ["N", 0.622, 0.57, 24.066], ["Ta", 2.442, 0.542, 25.274], ["Ta", 2.161, 3.718, 25.118], ["Ta", -0.247, 2.283, 25.061], ["N", -1.36, 3.603, 26.387], ["N", 1.467, 2.187, 26.465], ["N", 4.353, 0.719, 26.447], ["Ta", 0.759, 0.585, 27.711], ["Ta", 0.531, 3.838, 27.635], ["Ta", 3.243, 2.038, 27.766], ["N", 2.369, 3.709, 28.941], ["N", -0.26, 2.169, 28.84], ["N", 2.409, 0.562, 29.17], ["Ta", 4.231, 0.629, 30.26], ["Ta", -1.186, 3.636, 30.27], ["Ta", 1.453, 2.149, 30.261], ["Rh", 2.494, 2.137, 32.447], ["Rh", 1.011, 4.402, 32.453], ["Rh", -0.284, 2.14, 32.36], ["Rh", -1.665, 4.556, 32.45], ["Rh", 1.082, 2.882, 34.699], ["Rh", 2.411, 0.587, 34.686], ["Rh", -1.606, 2.948, 34.701], ["Rh", -0.317, 0.589, 34.701], ["Rh", -0.272, 3.692, 36.893], ["Rh", 1.06, 1.355, 36.894], ["Rh", 2.409, 3.691, 36.894], ["Rh", 3.749, 1.369, 36.894]]}, "forms_with_N_moved_into_an_interface": {"method": "A separate search moved N from the plane just beneath either Ta face into the interface, and left vacancies. An N counts as moved if it ends beyond the outer Ta plane's mean height. In 225 relaxations, the learned potentials PET-MAD-XS and PET-MAD varied how many moved, their places and the crystals' translation. r²SCAN relaxed their lowest form for 2 counts of moved N. The share between the two faces is the potentials' choice, and an energy covers both. N wasn't taken from deeper planes or dissolved in a neighbour, so a lower form may well exist, and no barrier was calculated. The single points, transmissions and partings are made as for the given form, and the last two only where this one is lower.", "r²SCAN_energy_over_the_lowest_ideal_form_on_the_relaxations'_k_points_J_m2": {"1 N at the lower face and 0 at the upper": 0.59, "1 N at the lower face and 1 at the upper": 1.15}, "the_lowest": {"form": "At lower Rh | TaN, 1 N, for a plane's 3, lies 1.0 Å beyond the mean height of the TaN's outer Ta plane, and 2.1 Å from the nearest atom (Rh) of the other material.", "single_point_energy_over_the_given_form_J_m2": {"r²SCAN": 0.59, "PBEsol": 0.68, "RPBE": 0.57}, "notes": ["r²SCAN gives this form or the given one moments, in separate searches, so part of their difference may be one of magnetic state."]}}, "run_times": ["r²SCAN relaxation of a bulk crystal, in our DFT code, 2 runs (1 to 2 atoms): 6 s each on 8 vCPUs (AMD EPYC).", "r²SCAN relaxation of the bulk crystals on their common plane lattice, in our DFT code (2 atoms): 23 s on 16 vCPUs (AMD EPYC).", "search for the stack's forms with the learned potentials PET-MAD-XS and PET-MAD, 4 runs (73 atoms): 376 to 1,322 s each on 16 vCPUs (AMD EPYC).", "r²SCAN relaxation of the stack, in our DFT code, 4 runs (73 atoms): 32 to 37 s each on one H200.", "r²SCAN single point, in our DFT code, 2 runs (53 to 73 atoms): 99 to 168 s each on one H200.", "r²SCAN relaxation of one of the parted halves, in our DFT code (53 atoms): 18 s on one H200.", "PBEsol relaxation of a bulk crystal, in our DFT code (1 atoms): 5 s on 8 vCPUs (AMD EPYC).", "PBEsol single point, in our DFT code, 2 runs (53 to 73 atoms): 23 to 26 s each on one H200.", "RPBE relaxation of a bulk crystal, in our DFT code (1 atoms): 5 s on 8 vCPUs (AMD EPYC).", "RPBE single point, in our DFT code, 2 runs (53 to 73 atoms): 49 to 71 s each on one H200.", "r²SCAN relaxation of one of the parted halves, in our DFT code (20 atoms): 39 s on 16 vCPUs (AMD EPYC).", "r²SCAN single point, in our DFT code (20 atoms): 849 s on 16 vCPUs (Intel Xeon).", "PBEsol single point, in our DFT code, 2 runs (20 to 73 atoms): 123 to 583 s each on 16 vCPUs (AMD EPYC).", "RPBE single point, in our DFT code, 2 runs (20 to 73 atoms): 238 to 2,193 s each on 16 vCPUs (AMD EPYC).", "r²SCAN transmission in our DFT code (113 atoms): 54 s on one H200.", "PBEsol transmission in our DFT code (113 atoms): 48 s on one H200.", "LAK transmission in our DFT code (113 atoms): 55 s on one H200.", "search for forms with N moved into an interface with the learned potentials PET-MAD-XS and PET-MAD (73 atoms): 205 s on 16 vCPUs (Intel Xeon).", "r²SCAN relaxation of the stack, in our DFT code, 2 runs (73 atoms): 44 to 53 s each on one H100.", "r²SCAN single point, in our DFT code, in which at least one calculation stopped for want of memory: 520 s on 16 vCPUs (AMD EPYC).", "r²SCAN single point, in our DFT code (73 atoms): 193 s on one H100."]}